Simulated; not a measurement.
{"formula": "Ta2SiC", "space_group": "P6_3/mmc", "property": "relaxed structure and formation energy", "method": {"name": "r²SCAN", "program": "dft", "known_error": "On alloys and other crystals with few anions or none in our tests, it missed measured formation enthalpies by 0.05 eV per atom and volumes by 1.5% on average. Its competing phases and elements may have used one too. Put on one zero, their energies agreed within 0.13 meV per atom in nine of ten, but about one magnetic run in fifty ended in another state."}, "notes": ["A learned potential took the relaxation's first steps, and DFT finished it. No distortion of lower symmetry was looked for, except any that an order of spins or orbitals brings, so the crystal may be unstable against one.", "The values with spin–orbit coupling rest on a further run, with no atom moved. All the others leave it out.", "The hull is built from a list of measured and predicted phases of these elements, in the same method. Most of those were relaxed by a learned potential and then loosely by DFT, which in a few left the potential's cell as it was.", "In our tests the cohesive energies of 22 transition metals missed by 0.4 eV per atom on average, and a compound carries its elements' errors in proportion.", "The states at the Fermi level are averaged over about 0.1 eV.", "The formation energy is relative to bcc Ta, diamond Si and graphite.", "Our list of phases has no other structure of this formula, so none was compared."], "values": {"formation_energy_eV_per_atom": -0.57, "energy_above_hull_meV_per_atom": 68, "cohesive_energy_eV_per_atom": 7.62, "band_gap_eV": 0.0, "states_at_fermi_level_per_eV_per_atom": 0.28, "unenhanced_sommerfeld_coefficient_mJ_per_K2_per_mol_of_atoms": 0.66, "density_g_per_cm3": 12.17, "volume_Å3_per_atom": 13.72, "magnetic_order": "none", "formation_energy_with_spin_orbit_eV_per_atom": -0.569, "band_gap_with_spin_orbit_eV": 0.0, "states_at_fermi_level_with_spin_orbit_per_eV_per_atom": 0.28, "dimensions_of_bonding": 3, "is_polar": false, "nearest_neighbours_Å": {"Ta–C": 2.2, "Ta–Si": 2.64}, "neighbours": {"Ta": "3 C at 2.20 Å, 3 Si at 2.64 Å and 9 Ta (3 at 3.02 and 6 at 3.22 Å)", "Si": "6 Ta at 2.64 Å [trigonal prism]", "C": "6 Ta at 2.20 Å [CTa₆ octahedron, angles 86 to 94°]"}, "shortest_distances_of_other_pairs_Å": {"Si–Si": 3.22}, "lowest_mixture_of_other_formulas": [{"formula": "Ta6C5", "space_group": "P3_112", "share_of_atoms": 0.55, "formation_energy_eV_per_atom": -0.718, "structure_is_by_analogy": true}, {"formula": "TaSi2", "space_group": "P6_422", "share_of_atoms": 0.279, "formation_energy_eV_per_atom": -0.46, "structure_is_from": "the Materials Project"}, {"formula": "Ta5Si3", "space_group": "I4/mcm", "share_of_atoms": 0.171, "formation_energy_eV_per_atom": -0.669, "structure_is_from": "the Materials Project"}], "energy_above_that_mixture_meV_per_atom": 68}, "structure": {"cell": {"a": 3.217, "c": 12.246}, "sites": [["Ta", "4f", "1/3", "2/3", 0.5971], ["Si", "2c", "1/3", "2/3", 0.25], ["C", "2a", 0, 0, 0]], "relaxed_in": "r²SCAN", "before_relaxation": {"source": "a calculated one from the Open Quantum Materials Database", "space_group": "P6_3/mmc", "cell": {"a": 3.224, "c": 12.347}, "sites": [["Ta", "4f", "1/3", "2/3", 0.5966], ["Si", "2c", "1/3", "2/3", 0.25], ["C", "2a", 0, 0, 0]]}}, "notes_on_the_results": {"notes": ["No lower state came from starting with parallel spins.", "Its electrons could fill whole bands, but these overlap the next by at least 1.16 eV."]}, "run_times": {"relaxation_and_ground_state": ["The learned potential PET-MAD, first guess at the structure, which DFT may not use (8 atoms): 16 s on 4 vCPUs (Intel Xeon).", "r²SCAN single point, 5 runs (8 atoms): from 4 s (363 k-points, light settings) to 30 s (900 k-points) on 4 vCPUs, summing to 59 s.", "r²SCAN relaxation (8 atoms, 432 k-points, 7 steps): 28 s on 4 vCPUs (AMD EPYC 7571).", "r²SCAN single point with band energies (8 atoms, 576 k-points, bands at 184 k-points): 6 s on 16 vCPUs (Intel Xeon).", "r²SCAN single point with density of states (8 atoms, 243 k-points, 1,944-point k-mesh for the density of states): 37 s on 4 vCPUs (AMD EPYC 7R43).", "r²SCAN+SOC single point with density of states (8 atoms, 243 k-points, 1,944-point k-mesh for the density of states): 16 s on 16 vCPUs (Intel Xeon).", "Together these used 15 vCPU-minutes."]}}